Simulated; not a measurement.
{"formula": "Ca2Pt3AuAl4", "space_group": "P-4m2", "property": "electric field gradients and quadrupole couplings", "method": {"name": "r²SCAN", "program": "dft", "known_error": "These runs use's own PAW data, which differ from the ground state's."}, "notes": ["The gradients are for atoms at rest. Vzz is the tensor's principal value of largest size. A coupling is the size of eQVzz/h, for the isotope's tabulated quadrupole moment Q (Stone, IAEA, INDC(NDS)-0833, 2021). A site's number counts its element's sites in the structure's order.", "Spin–orbit coupling is left out, which can move the gradients at and beside Pt and Au. In our tests it moved some heavy elements' by next to nothing, and Bi's in Bi₂Se₃ by over half."], "values": {"sites": {"Ca": {"Vzz_1e21_V_per_m2": 1.18, "asymmetry": 0.21, "isotope": "43Ca", "quadrupole_coupling_size_MHz": 1.16, "highest_NQR_line_MHz": 0.248}, "Pt1": {"Vzz_1e21_V_per_m2": 10.6, "asymmetry": 0.0}, "Pt2": {"Vzz_1e21_V_per_m2": -3.19, "asymmetry": 0.2}, "Au": {"Vzz_1e21_V_per_m2": 15.5, "asymmetry": 0.0, "Vzz_axis": "along c", "isotope": "197Au", "quadrupole_coupling_size_MHz": 205, "highest_NQR_line_MHz": 103}, "Al1": {"Vzz_1e21_V_per_m2": 0.29, "asymmetry": 0.0, "isotope": "27Al", "quadrupole_coupling_size_MHz": 1.03, "highest_NQR_line_MHz": 0.308}, "Al2": {"Vzz_1e21_V_per_m2": 0.24, "asymmetry": 0.0, "isotope": "27Al", "quadrupole_coupling_size_MHz": 0.865, "highest_NQR_line_MHz": 0.259}, "Al3": {"Vzz_1e21_V_per_m2": -1.26, "asymmetry": 0.78, "isotope": "27Al", "quadrupole_coupling_size_MHz": 4.45, "highest_NQR_line_MHz": 1.22}}}, "structure": {"cell": {"a": 4.333, "c": 10.166}, "sites": [["Ca", "2g", 0, 0.5, 0.2476], ["Pt", "1a", 0, 0, 0], ["Pt", "2g", 0, 0.5, 0.629], ["Au", "1b", 0.5, 0.5, 0], ["Al", "1c", 0.5, 0.5, 0.5], ["Al", "1d", 0, 0, 0.5], ["Al", "2g", 0, 0.5, 0.871]], "relaxed_in": "r²SCAN", "starting_structure": "a calculated one from the Alexandria database"}, "ground_state": {"method": "r²SCAN", "program": "dft", "energy_above_hull_meV_per_atom": 41, "magnetic_order": "none"}, "notes_on_the_results": {"notes": ["By Löwdin's projections in the DFT code, Au's d orbitals hold 9.60 electrons, and dxy + dx²−y² − (dxz + dyz)/2 − dz² is −0.01, with z along the axis of Vzz. These counts move charge from anions to cations, so they compare only between sites with like neighbours, and to about 0.03 electron. A positive imbalance makes Vzz more positive, but uneven p orbitals, which aren't counted, often outweigh it.", "The gradient at Pt1 and Pt2 is what is left of large parts that cancel.", "The gradient at Au is less sure than the known error says. Those of linear gold(I) were 11 to 38% too small, and those of square-planar gold(III) up to 1.9 mm/s off, most of all where the measured one is near zero.", "At Ca, Pt1, Pt2, Al1, Al2 and Al3, a coarser mesh of k-points may change the gradient by up to a quarter, or by 0.04 × 10²¹ V/m² where it is small.", "We haven't compared a gradient at Pt1 and Pt2 with measurement, so the known error doesn't cover it."]}, "run_times": {"this_property": ["r²SCAN single point with electric field gradients (10 atoms, 2,048 k-points): 3.3 min on 4 vCPUs (Intel Xeon).", "r²SCAN single point with electric field gradients on a coarser k-mesh as a check (10 atoms, 968 k-points): 84 s on 4 vCPUs (Intel Xeon).", "r²SCAN single point (10 atoms, 486 k-points): 33 s on 4 vCPUs (AMD EPYC).", "Together these used 21 vCPU-minutes."]}}